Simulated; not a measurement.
{"formula": "C12H12N2O5", "space_group": "P-1", "property": "orbital make-up of the electronic states", "method": {"name": "r²SCAN+rVV10, with Löwdin's projections of the states", "program": "our DFT code", "known_error": "In our tests on 61 crystals, our DFT code and VASP agreed within 0.05 eV on a centre and 1 point on a share nine times in ten, but another choice of orbitals often changes a share by 10 to 60% of itself, and typically moves a centre by 0.1 eV, or by 0.3 for an early metal's d and 0.7 for a metal's p."}, "notes": ["Our DFT code projects the states on free atoms' orbitals, made orthogonal by Löwdin's method, and our own script averages over energy, so counts and shares are approximate.", "A shell's centre is the mean energy of the middle 80% of its filled states, over all its element's atoms, and its marks are the means around their 10% and 90% points. Its count includes its share of the bonds, so a formally empty shell has one too.", "Energies are from the valence-band top, and states are counted down to −12 eV. A shell may have gaps between its marks, so its centre is a mean and needn't be a level. Weight in a distant band can pull a mark far out, and the centre too.", "The shares of the highest filled and the lowest empty state are means over any states that are degenerate with them. Those within 0.3 eV can differ, since a flatter band nearby can outweigh that state.", "The rest of the states lies in shells that aren't named, such as most elements' outer s, or in no orbital, as between the atoms.", "The remaining notes are on the crystal's structure and ground state.", "In a crystal of molecules, the gap in r²SCAN+rVV10 was typically 35 to 45% narrower than by G₀W₀ in our tests."], "caution": "Some of these results are doubtful; see the notes after them.", "structure": {"cell": {"a": 5.156, "b": 8.616, "c": 12.755, "alpha": 79.66, "beta": 80.38, "gamma": 85.48}, "sites": [["C", "2i", 0.034, 0.1355, 0.2806], ["C", "2i", 0.035, 0.792, 0.6184], ["C", "2i", 0.0671, 0.6846, 0.4241], ["C", "2i", 0.0734, 0.6335, 0.3269], ["C", "2i", 0.0755, 0.8889, 0.8959], ["C", "2i", 0.1229, 0.3105, 0.7351], ["C", "2i", 0.1332, 0.207, 0.5423], ["C", "2i", 0.3244, 0.8418, 0.947], ["C", "2i", 0.3223, 0.2024, 0.703], ["C", "2i", 0.3269, 0.1503, 0.6068], ["C", "2i", 0.3442, 0.7117, 0.7949], ["C", "2i", 0.4309, 0.6919, 0.9034], ["H", "2i", 0.036, 0.0161, 0.8771], ["H", "2i", 0.0334, 0.6634, 0.6403], ["H", "2i", 0.0989, 0.1641, 0.0539], ["H", "2i", 0.2197, 0.6413, 0.4722], ["H", "2i", 0.2298, 0.5521, 0.2986], ["H", "2i", 0.2341, 0.8212, 0.5784], ["H", "2i", 0.2841, 0.8235, 0.0347], ["H", "2i", 0.335, 0.5877, 0.9522], ["H", "2i", 0.3578, 0.3325, 0.1024], ["H", "2i", 0.4655, 0.9342, 0.9194], ["H", "2i", 0.472, 0.1597, 0.7525], ["H", "2i", 0.4801, 0.0649, 0.5818], ["O", "2i", 0.046, 0.5319, 0.1394], ["O", "2i", 0.1545, 0.1491, 0.4497], ["O", "2i", 0.2261, 0.0463, 0.2649], ["O", "2i", 0.2906, 0.3095, 0.8914], ["O", "2i", 0.4302, 0.6426, 0.7203], ["N", "2i", 0.1222, 0.3661, 0.8353], ["N", "2i", 0.1321, 0.824, 0.7951]], "relaxed_in": "r²SCAN+rVV10", "starting_structure": "a measured one from the Crystallography Open Database"}, "values": {"filled_shells": {"C 2p": {"electrons_per_atom": 2.7, "centre_eV": -4.84, "lower_mark_eV": -9.2, "upper_mark_eV": -1.2}, "H 1s": {"electrons_per_atom": 0.7, "centre_eV": -5.14, "lower_mark_eV": -9.5, "upper_mark_eV": -2.1}, "O 2p": {"electrons_per_atom": 4.4, "centre_eV": -3.33, "lower_mark_eV": -7.7, "upper_mark_eV": -0.6}, "N 2p": {"electrons_per_atom": 2.7, "centre_eV": -6.17, "lower_mark_eV": -10.3, "upper_mark_eV": -0.8}}, "shares_within_0.3_eV_of_the_valence_band_top_percent": {"C 2p": 55, "O 2p": 39, "H 1s": 3, "N 2p": 3, "the rest": 1}, "shares_within_0.3_eV_of_the_conduction_band_bottom_percent": {"O 2p": 43, "C 2p": 27, "N 2p": 26, "H 1s": 1, "the rest": 3}, "shares_of_the_highest_filled_state_percent": {"C 2p": 60, "O 2p": 34, "H 1s": 3, "N 2p": 2, "the rest": 1}, "shares_of_the_lowest_empty_state_percent": {"O 2p": 43, "C 2p": 27, "N 2p": 26, "H 1s": 1, "the rest": 3}}, "ground_state": {"method": "r²SCAN+rVV10", "program": "our DFT code", "energy_above_hull_meV_per_atom": 316, "magnetic_order": "none"}, "notes_on_the_results": {"notes": ["What a shell has below the lowest energy that is counted, as in the 2s bands of N, O and F, is left out, so its count can be short. That limit may run through a band here, so the marks and centres of N 2p may depend on it.", "The remaining notes are on the crystal's structure and ground state.", "Its volume ends 6% smaller than in the measured structure from which it began. The calculation leaves out thermal and zero-point expansion."]}, "run_times": {"this_property": ["Our DFT code, r²SCAN+rVV10 single point with density of states (62 atoms, 45 k-points, 385-point k-mesh for the density of states): 2.2 min on 16 vCPUs (AMD EPYC)."]}}